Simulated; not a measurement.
{"formula": "BiHP4O12", "space_group": "P-1", "property": "electric field gradients and quadrupole couplings", "method": {"name": "r²SCAN", "program": "dft", "known_error": "In our tests on 74 crystals, 83 quadrupole couplings of various elements lay typically 10% from the measured ones, and within 25% four times in five, though small ones can be far off."}, "notes": ["The gradients are for atoms at rest. Vzz is the tensor's principal value of largest size. A coupling is the size of eQVzz/h, for the isotope's tabulated quadrupole moment Q (Stone, IAEA, INDC(NDS)-0833, 2021, and for Bi arXiv:2503.19488). A site's number counts its element's sites in the structure's order. The gradients are calculated with harder PAW data than usual, which can change the gradients at elements other than Bi by about a tenth.", "Spin–orbit coupling is left out, which can move the gradients at and beside Bi. In our tests it moved some heavy elements' by next to nothing, and Bi's in Bi₂Se₃ by over half.", "Our tests had no ²H. Where water or a CH₃, NH₃ or NH₄ group turns, a measured coupling is an average, and can be far smaller.", "The remaining notes are on the crystal's structure and ground state.", "With spin–orbit coupling a gap in r²SCAN is usually too narrow, so it needn't be nearer the real one than the gap without."], "caution": "Some of these results are doubtful; see the notes after them.", "structure": {"cell": {"a": 7.106, "b": 8.645, "c": 8.877, "alpha": 98.75, "beta": 112.02, "gamma": 107.86}, "sites": [["Bi", "2i", 0.0966, 0.2636, 0.261], ["H", "2i", 0.482, 0.8579, 0.7583], ["P", "2i", 0.0795, 0.3855, 0.6599], ["P", "2i", 0.2073, 0.1921, 0.893], ["P", "2i", 0.3884, 0.7104, 0.42], ["P", "2i", 0.4304, 0.8708, 0.1591], ["O", "2i", 0.0416, 0.0305, 0.7563], ["O", "2i", 0.1125, 0.5678, 0.696], ["O", "2i", 0.1734, 0.3156, 0.5547], ["O", "2i", 0.1709, 0.3526, 0.8421], ["O", "2i", 0.1793, 0.7372, 0.4252], ["O", "2i", 0.1927, 0.8009, 0.0421], ["O", "2i", 0.2414, 0.2122, 0.0716], ["O", "2i", 0.3226, 0.5407, 0.3012], ["O", "2i", 0.4331, 0.9385, 0.8092], ["O", "2i", 0.4429, 0.2393, 0.3985], ["O", "2i", 0.4494, 0.2286, 0.9026], ["O", "2i", 0.4783, 0.8585, 0.3452]], "relaxed_in": "r²SCAN", "starting_structure": "a measured one from the Crystallography Open Database"}, "values": {"sites": {"Bi": {"Vzz_1e21_V_per_m2": -10.4, "asymmetry": 0.96, "Vzz_axis": "at 39° to its shortest bond (to O)", "isotope": "209Bi", "quadrupole_coupling_size_MHz": 106, "highest_NQR_line_MHz": 16.3}, "H": {"Vzz_1e21_V_per_m2": 3.12, "asymmetry": 0.11, "isotope": "2H", "quadrupole_coupling_size_MHz": 0.216, "highest_NQR_line_MHz": 0.168}, "P1": {"Vzz_1e21_V_per_m2": -8.23, "asymmetry": 0.58}, "P2": {"Vzz_1e21_V_per_m2": -7.61, "asymmetry": 0.7}, "P3": {"Vzz_1e21_V_per_m2": -7.09, "asymmetry": 0.57}, "P4": {"Vzz_1e21_V_per_m2": -6.02, "asymmetry": 0.52}, "O1": {"Vzz_1e21_V_per_m2": 8.57, "asymmetry": 0.23, "isotope": "17O", "quadrupole_coupling_size_MHz": 5.3, "highest_NQR_line_MHz": 1.58}, "O2": {"Vzz_1e21_V_per_m2": 8.79, "asymmetry": 0.23, "isotope": "17O", "quadrupole_coupling_size_MHz": 5.44, "highest_NQR_line_MHz": 1.62}, "O3": {"Vzz_1e21_V_per_m2": 9.11, "asymmetry": 0.21, "isotope": "17O", "quadrupole_coupling_size_MHz": 5.64, "highest_NQR_line_MHz": 1.68}, "O4": {"Vzz_1e21_V_per_m2": 13.4, "asymmetry": 0.38, "isotope": "17O", "quadrupole_coupling_size_MHz": 8.29, "highest_NQR_line_MHz": 2.42}, "O5": {"Vzz_1e21_V_per_m2": 13.6, "asymmetry": 0.32, "isotope": "17O", "quadrupole_coupling_size_MHz": 8.42, "highest_NQR_line_MHz": 2.48}, "O6": {"Vzz_1e21_V_per_m2": 8.39, "asymmetry": 0.1, "isotope": "17O", "quadrupole_coupling_size_MHz": 5.19, "highest_NQR_line_MHz": 1.55}, "O7": {"Vzz_1e21_V_per_m2": 9.51, "asymmetry": 0.18, "isotope": "17O", "quadrupole_coupling_size_MHz": 5.89, "highest_NQR_line_MHz": 1.75}, "O8": {"Vzz_1e21_V_per_m2": 8.88, "asymmetry": 0.36, "isotope": "17O", "quadrupole_coupling_size_MHz": 5.5, "highest_NQR_line_MHz": 1.61}, "O9": {"Vzz_1e21_V_per_m2": 12.4, "asymmetry": 0.88, "isotope": "17O", "quadrupole_coupling_size_MHz": 7.67, "highest_NQR_line_MHz": 2.07}, "O10": {"Vzz_1e21_V_per_m2": 8.84, "asymmetry": 0.41, "isotope": "17O", "quadrupole_coupling_size_MHz": 5.47, "highest_NQR_line_MHz": 1.59}, "O11": {"Vzz_1e21_V_per_m2": 14.1, "asymmetry": 0.3, "isotope": "17O", "quadrupole_coupling_size_MHz": 8.7, "highest_NQR_line_MHz": 2.57}, "O12": {"Vzz_1e21_V_per_m2": 13.7, "asymmetry": 0.36, "isotope": "17O", "quadrupole_coupling_size_MHz": 8.45, "highest_NQR_line_MHz": 2.47}}}, "ground_state": {"method": "r²SCAN", "program": "dft", "energy_above_hull_meV_per_atom": 0, "magnetic_order": "none"}, "notes_on_the_results": {"notes": ["By Löwdin's projections, Bi's p orbital along the axis of Vzz holds 0.45 electrons, and the two across it 0.42 each on average. These counts move charge from anions to cations, so they compare only between sites with like neighbours, and to about 0.03 electron. In our tests an imbalance of under 0.2 electron followed the gradient poorly.", "Where the asymmetry is near 1, Vzz's sign and axis say little.", "The remaining notes are on the crystal's structure and ground state.", "Without spin–orbit coupling, a wide gap in r²SCAN of an oxide of Bi is typically within about 10% of the measured edge of absorption."]}, "run_times": {"this_property": ["r²SCAN single point with electric field gradients (36 atoms, 96 k-points, 800 eV cutoff): 51 s on 16 vCPUs (AMD EPYC).", "r²SCAN single point (36 atoms, 96 k-points): 29 s on 16 vCPUs (AMD EPYC).", "Together these used 21 vCPU-minutes."]}}